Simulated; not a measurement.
{"formula": "Cs2LiScBr6", "space_group": "R-3m", "property": "Bader charges", "method": {"name": "r²SCAN+rVV10, with Bader's analysis of the density", "program": "our DFT code", "known_error": "In our tests on over 100 crystals, our DFT code's and VASP's mean charges of an element differed by 0.01 e in the median, and by about 0.3 e at most, in perchlorates, where our DFT code's match a calculation with all the electrons."}, "notes": ["A Bader charge is not an oxidation state: in a salt it's usually smaller, and in an alloy it also counts how the atoms share the space.", "Our own script averages the atoms' charges, and gives any maximum of the density on a bond between two like atoms of a non-metal or metalloid to those atoms.", "The remaining notes are on the crystal's structure and ground state.", "The gap of a halide in r²SCAN+rVV10 is typically 25 to 35% too narrow, by our tests."], "values": {"mean_charges_e": {"Cs": 0.86, "Li": 0.91, "Sc": 1.92, "Br": -0.76}, "mean_basin_volumes_Å3": {"Cs": 37.6, "Li": 3.8, "Sc": 10.2, "Br": 37.5}}, "structure": {"cell": {"a": 7.585, "c": 37.823}, "sites": [["Cs", "6c", 0, 0, 0.1256], ["Cs", "6c", 0, 0, 0.2915], ["Li", "3a", 0, 0, 0], ["Li", "3b", 0, 0, 0.5], ["Sc", "6c", 0, 0, 0.4145], ["Br", "18h", 0.162, 0.838, 0.4564], ["Br", "18h", 0.1652, 0.8348, 0.625]], "relaxed_in": "r²SCAN+rVV10", "starting_structure": "a calculated one from the Alexandria database"}, "ground_state": {"method": "r²SCAN+rVV10", "program": "our DFT code", "energy_above_hull_meV_per_atom": 0, "magnetic_order": "none"}, "run_times": {"this_property": ["Our DFT code, r²SCAN+rVV10 single point with Bader charges (20 atoms, 64 k-points): 15 s on 16 vCPUs (Intel Xeon)."]}}